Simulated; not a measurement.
{"title": "First ligand exchange, on hydroxylated monoclinic ZrO₂(-111), with 4.5 bridging OH per nm²: InMe₃ binds at O–H and loses Me as CH₄", "sort": "first ligand exchange", "process": "Steps of this sort occur in a precursor's half-cycle of atomic layer deposition. These molecules and this surface are one of many combinations that were calculated for comparison, and need not be a working process.", "equation": "O–H* + InMe₃ → O–InMe₂* + CH₄", "notation": "A star marks what is bound to the surface. Me is methyl.", "surface": "hydroxylated monoclinic ZrO₂(-111), with 4.5 bridging OH per nm²", "molecules": ["InMe₃, trimethylindium (TMIn)", "CH₄, methane"], "series": [{"series": "on several surfaces: InMe₃ binds at X–H and loses Me as CH₄", "what_changes": "the surface", "here": "hydroxylated monoclinic ZrO₂(-111), with 4.5 bridging OH per nm²"}, {"series": "on hydroxylated monoclinic ZrO₂(-111), with 4.5 bridging OH per nm²: MMe₃ binds at O–H and loses Me as CH₄", "what_changes": "the central atom M", "here": "In"}], "method": {"slab": "The slab was cut from the bulk crystal, with 3 trilayers, of which the lowest is held. Water was split on it, at places that were sought with the learned potential PET-MAD and ranked in r²SCAN+rVV10. Its back has the same ending, which is held too. The cell has r²SCAN+rVV10's own lattice constants. Every OH bridges two Zr, whereas half of those on the like face of HfO₂ are terminal, so the two differ in their sites as well as their cation. For this record DFT relaxed all but the 45 held atoms of the slab's 126 (Zr₃₆H₁₂O₇₈), in a periodic cell of 11.97 by 12.18 Å at 114° (1.33 nm²) that is 27.5 Å high. Any DFT that went into making the slab beforehand, as for its lattice constants, was done in our DFT code, another plane-wave PAW code.", "dft": "Plane-wave PAW DFT in VASP 6.6.1, with a cutoff of 500 eV, the Γ point alone, Gaussian smearing of 0.01 eV and a dipole correction. Each gas is one molecule in a box, at the same cutoff. The PAW datasets are VASP's C_GW_new, H_GW, In_d, O_GW_new and Zr_sv_GW, whose projectors are applied in real space on slabs. Structures were converged on r²SCAN+rVV10's own forces, to 0.03 eV/Å unless a doubt says otherwise, by our optimiser, in which a learned potential only chooses the next point. Each energy is then a single point from a fresh start, with its total moment held at a whole number. Where a closed shell on a slab had orbitals that polarise easily, or a narrow gap, a start with opposed moments was tried too, and a triplet if that won, if the gap was narrow or, in r²SCAN+rVV10, if one atom had filled and empty levels close together. A molecule with a small gap was tried at other total moments. Other methods began from r²SCAN+rVV10's moments, and on a slab kept an open shell's total. The lowest state is given, and that search can miss a lower one. The values in HSE06-D3(BJ), rev-vdW-DF2 and RPBE are such single points on r²SCAN+rVV10's structures, and not those methods' own minima or saddles. RPBE has no dispersion term, so can put a state that dispersion binds, as it does a large adsorbed molecule, far too high. Short launches in RPBE start each run, seed its spins, and print the charges of r²SCAN+rVV10's orbitals, which they then hold still. Their energies and forces, of which VASP can warn, aren't used.", "search": "Paths were searched with the potential PET-MAD (PET-MAD-S 1.6, learned from r²SCAN without spin), with D3(BJ) added. From 22 choices of reacting atoms it relaxed 208 poses with the bonds half made, tried to climb from 32 of them to saddles, and drove the bonds from 20 other starts, and found 43 paths, repeats included. The choices were of these sorts: at an OH bonded to two Zr, with that group's own hydrogen; at an O atom bonded to three Zr, with the proton of a neighbour, an OH bonded to two Zr; at an OH bonded to two Zr, with that group's own hydrogen, from a start that also touches an O atom bonded to three Zr. A second learned potential made 187 further searches for saddles and relaxed 200 poses of the adsorbed gas. The path that is given began as the second potential's proposal. 10 of the lowest paths were then tried in DFT. The record gives one that runs downhill from the gas if there is one, and otherwise the lowest, preferring those without side reactions. Each saddle has a negative curvature in DFT, and was followed down on both sides. A lower path, or another reaction altogether, may exist. Any barrier between the gas and the path's start wasn't searched for in DFT.", "zero_point_terms": "They are harmonic, from the vibrations of 17 atoms at and around the reacting bonds, with all the others held. Each is for r²SCAN+rVV10's own states, and needn't suit a method whose value is between others. DFT's are from central differences of 0.03 Å, which soften the turning of an X–H, so that a free H₂'s or HF's reads up to about 200i cm⁻¹. "}, "known_errors": ["This sort of step missed our check against measurements. Against 4 measured apparent activation energies, of silanes with silica's OH and of water with Al–CH₃, with zero-point terms added, r²SCAN+rVV10 was off by 0.27 eV on average (31% of their mean size), and too low in 2. On the same structures the error was 0.26 eV (30%) in HSE06-D3(BJ), 0.28 eV (33%) in rev-vdW-DF2, 0.48 eV (56%) in RPBE. Of 5 differences over 0.3 eV between those cases, r²SCAN+rVV10 had the right sign in 3, and was off by 0.45 eV (55%) on average. One reference was measured in supercritical CO₂, and one is our slope through two measured rates. No barrier of a metal precursor, or on a nitride, was checked. As a rough test of energies, one molecule's ligand exchanges in r²SCAN+rVV10 released this share of a whole cycle's measured heat, which includes the film's condensation: 72% for Al₂O₃. These checks, and any counts of repeated searches, are from calculations in our DFT code, another code. On our DFT code's structures for 81 cases, VASP's barriers and energies differed from that code's by a mean 0.016 eV in r²SCAN+rVV10 (1.4% of their mean size), by 0.009 eV or less in HSE06-D3(BJ) and RPBE (under 1%), and by 0.031 eV in rev-vdW-DF2 (3%). In the 38 quickest of 64 cases that were repeated whole, r²SCAN+rVV10's values differed by a median 0.013 eV (1%). But three of those searches ended with another path or site, and had values up to fourfold, or 1.5 eV, apart.", "In 97 random steps of this kind, searched with one potential, a second search with twice the tries found a path more than 0.1 eV lower, or one with no barrier, in 16, where barriers averaged 0.9 eV. Three slower ones hadn't ended, and neither search can find a mechanism that wasn't among its routes.", "In our DFT code, a finer k-mesh moved barriers and reaction energies by under 0.01 eV on average (under 1%), and by 0.17 eV at most.", "Energies are electronic ones, extrapolated to no smearing, with no zero-point, thermal or entropy terms and no spin–orbit coupling. They hold for this slab and coverage, and the slab's size wasn't varied for this case."], "reacting_bonds": {"site_and_mechanism": "at an OH bonded to two Zr, with that group's own hydrogen", "bonds_to_form": ["H121–C132", "In127–O115"], "bonds_to_break": ["O115–H121", "In127–C132"]}, "outcome": "One saddle was found on the path.", "values": [{"quantity": "barrier", "definition": "The energy of the saddle less that of the adsorbed complex. The path itself starts 0.12 eV above the latter, and no barrier between those two was calculated.", "eV": {"r²SCAN+rVV10": 0.81, "HSE06-D3(BJ)": 0.87, "rev-vdW-DF2": 0.65, "RPBE": 0.47}, "agreement": "The slab's 3 methods with dispersion span 0.22 eV, or 27% of r²SCAN+rVV10's value.", "zero_point_term_to_add_eV": {"r²SCAN+rVV10": -0.13}}, {"quantity": "saddle's energy from the gas", "definition": "The energy of the saddle less that of the reactants apart. It's negative where the saddle lies below the gas's level.", "eV": {"r²SCAN+rVV10": -0.59, "HSE06-D3(BJ)": -0.65, "rev-vdW-DF2": -0.42, "RPBE": 0.57}, "agreement": "The slab's 3 methods with dispersion agree on the sign, and span 0.23 eV, or 39% of r²SCAN+rVV10's value. RPBE, without dispersion, has the opposite sign to r²SCAN+rVV10.", "zero_point_term_to_add_eV": {"r²SCAN+rVV10": -0.06}}, {"quantity": "reverse barrier", "definition": "The energy of the saddle less that of the path's end.", "eV": {"r²SCAN+rVV10": 1.77, "HSE06-D3(BJ)": 1.79, "rev-vdW-DF2": 1.73, "RPBE": 1.74}, "agreement": "The slab's 3 methods with dispersion span 0.06 eV, or 3% of r²SCAN+rVV10's value.", "zero_point_term_to_add_eV": {"r²SCAN+rVV10": -0.11}}, {"quantity": "largest rise", "definition": "Each method's own largest rise from one state to a later one, between the reactants and the products, among the states that it calculated. In r²SCAN+rVV10 it's from the adsorbed complex to the saddle.", "eV": {"r²SCAN+rVV10": 0.81, "HSE06-D3(BJ)": 0.87, "rev-vdW-DF2": 0.65, "RPBE": 0.57}, "agreement": "The slab's 3 methods with dispersion span 0.22 eV, or 27% of r²SCAN+rVV10's value.", "zero_point_term_to_add_eV": {"r²SCAN+rVV10": -0.13}}, {"quantity": "adsorption energy", "definition": "The energy of the adsorbed complex less that of the reactants apart. It's negative where the gas binds. The value includes a change of the surface's own, in which Zr105–O118 parted. Only places near the reacting sites were searched.", "eV": {"r²SCAN+rVV10": -1.4, "HSE06-D3(BJ)": -1.52, "rev-vdW-DF2": -1.07, "RPBE": 0.1}, "agreement": "The slab's 3 methods with dispersion agree on the sign, and span 0.45 eV, or 32% of r²SCAN+rVV10's value. RPBE, without dispersion, has the opposite sign to r²SCAN+rVV10.", "zero_point_term_to_add_eV": {"r²SCAN+rVV10": 0.07}}, {"quantity": "reaction energy", "definition": "The energy of the products apart less that of the reactants apart. It's negative where the step releases energy. The surface after was relaxed from this path's end, and may not be in its lowest form.", "eV": {"r²SCAN+rVV10": -2.19, "HSE06-D3(BJ)": -2.22, "rev-vdW-DF2": -1.99, "RPBE": -1.27}, "agreement": "The slab's 3 methods with dispersion agree on the sign, and span 0.23 eV, or 11% of r²SCAN+rVV10's value. RPBE, without dispersion, has the same sign as r²SCAN+rVV10.", "zero_point_term_to_add_eV": {"r²SCAN+rVV10": 0.03}}, {"quantity": "reaction energy before anything leaves", "definition": "The energy of the path's end less that of the reactants apart.", "eV": {"r²SCAN+rVV10": -2.36, "HSE06-D3(BJ)": -2.44, "rev-vdW-DF2": -2.15, "RPBE": -1.17}, "agreement": "The slab's 3 methods with dispersion agree on the sign, and span 0.29 eV, or 12% of r²SCAN+rVV10's value. RPBE, without dispersion, has the same sign as r²SCAN+rVV10.", "zero_point_term_to_add_eV": {"r²SCAN+rVV10": 0.05}}, {"quantity": "desorption energy of what leaves", "definition": "The energy of the products apart less that of the path's end. It includes the surface's relaxation afterwards, and no barrier to it was searched for.", "eV": {"r²SCAN+rVV10": 0.18, "HSE06-D3(BJ)": 0.22, "rev-vdW-DF2": 0.15, "RPBE": -0.1}, "agreement": "The slab's 3 methods with dispersion agree on the sign, and span 0.07 eV, or 39% of r²SCAN+rVV10's value. RPBE, without dispersion, has the opposite sign to r²SCAN+rVV10.", "zero_point_term_to_add_eV": {"r²SCAN+rVV10": -0.02}}], "rate_constants": {"about": "log₁₀ of rates in s⁻¹ over one saddle at one site, by harmonic transition-state theory. Each takes its method's energies, and r²SCAN+rVV10's quantum vibrations of the atoms that the zero-point terms cover, with those under 50 cm⁻¹ raised to that. The spread is that of the methods with dispersion. It isn't the whole error, since tunnelling, other paths, anharmonic motion and the other atoms' entropy are left out. None is given where a barrier is too low for the theory, or from a molecule that the method binds by under 3kT. They haven't been checked against measurements, and aren't rates of growth or etching.", "tables": [{"of": "From the gas over the saddle. It's for a free site and an ideal gas at 1 Torr, and holds while adsorbed molecules mostly desorb again. None is given where they would mostly fill the site.", "rates": [{"celsius": 300, "log10_per_second": {"r²SCAN+rVV10": null, "HSE06-D3(BJ)": null, "rev-vdW-DF2": 3.8, "RPBE": -4.9}}, {"celsius": 400, "log10_per_second": {"r²SCAN+rVV10": 4.5, "HSE06-D3(BJ)": null, "rev-vdW-DF2": 3.3, "RPBE": -4.2}}]}, {"of": "From the adsorbed complex over the saddle. The molecule can desorb instead, so this doesn't rank gases by how readily they react.", "rates": [{"celsius": 100, "log10_per_second": {"r²SCAN+rVV10": 3.9, "HSE06-D3(BJ)": 3.1, "rev-vdW-DF2": 6.1, "RPBE": null}, "spread_in_decades": 3.0}, {"celsius": 200, "log10_per_second": {"r²SCAN+rVV10": 5.9, "HSE06-D3(BJ)": 5.3, "rev-vdW-DF2": 7.6, "RPBE": null}, "spread_in_decades": 2.3}, {"celsius": 300, "log10_per_second": {"r²SCAN+rVV10": 7.2, "HSE06-D3(BJ)": 6.7, "rev-vdW-DF2": 8.6, "RPBE": null}, "spread_in_decades": 1.9}, {"celsius": 400, "log10_per_second": {"r²SCAN+rVV10": 8.1, "HSE06-D3(BJ)": 7.7, "rev-vdW-DF2": 9.3, "RPBE": null}, "spread_in_decades": 1.6}]}, {"of": "Backwards from the path's end over the saddle. The molecule can desorb instead, so this doesn't rank gases by how readily they react.", "rates": [{"celsius": 100, "log10_per_second": {"r²SCAN+rVV10": -11.5, "HSE06-D3(BJ)": -11.8, "rev-vdW-DF2": -10.9, "RPBE": null}, "spread_in_decades": 0.9}, {"celsius": 200, "log10_per_second": {"r²SCAN+rVV10": -6.9, "HSE06-D3(BJ)": -7.1, "rev-vdW-DF2": -6.4, "RPBE": null}, "spread_in_decades": 0.7}, {"celsius": 300, "log10_per_second": {"r²SCAN+rVV10": -3.8, "HSE06-D3(BJ)": -4.0, "rev-vdW-DF2": null, "RPBE": null}}, {"celsius": 400, "log10_per_second": {"r²SCAN+rVV10": null, "HSE06-D3(BJ)": -1.8, "rev-vdW-DF2": null, "RPBE": null}}]}]}, "notes": ["A separate search over sites and conformers found no product of this equation alone that lies more than 0.05 eV below this path's.", "HSE06-D3(BJ)'s exact exchange is on VASP's coarser grid (PRECFOCK = Fast). "], "states": {"about": "All of these are r²SCAN+rVV10's, unless a key names another method. An atom's number is its place in the cell, and a bonded neighbour is any atom within about 1.3 times the sum of the covalent radii, which at a saddle can be a mere contact. Energies count from the surface before the step, with any arriving gas far away. An imaginary wavenumber is from DFT's curvature along a direction that the optimiser's model gave, so its size is roughly a lower limit. Stiff vibrations are the harmonic ones above 1300 cm⁻¹, of the atoms around the reacting bonds alone. A slab's gap and edges are those of the whole thin slab at its k-points, surface states and underside included, so they aren't the material's own. Where a molecule has no bound empty level, its LUMO is a state of its box. The dipole is the whole cell's, and is positive where its positive end is on top. Bader's charges are from VASP's smooth valence density, in basins that critic2 found, and in tests lay up to 0.23 e from those of our DFT code (about 6% of Si's, and 10% of H's). ", "in_order": [{"state": "the surface before the step", "is": "a minimum", "lengths_Å": {"O115–H121": 0.96}, "stiff_vibrations_per_cm": [3775], "bonded_neighbours_Å": {"O115": "H121 0.96, Zr92 2.22, Zr105 2.22", "H121": "O115 0.96"}, "bader_charges_e": {"O115": -1.34, "H121": 0.64}, "gap_eV": {"r²SCAN+rVV10": 4.43, "HSE06-D3(BJ)": 5.54}, "band_edges_from_the_vacuum_eV": {"r²SCAN+rVV10": {"highest_filled": -6.53, "lowest_empty": -2.1}, "HSE06-D3(BJ)": {"highest_filled": -7.23, "lowest_empty": -1.68}}, "dipole_e_Å": 0.0}, {"state": "the arriving gas", "is": "a molecule of InC₃H₉", "lengths_Å": {"In127–C132": 2.17}, "bonded_neighbours_Å": {"In127": "C128 2.17, C132 2.17, C136 2.17", "C132": "H133 1.09, H134 1.09, H135 1.09, In127 2.17"}, "bader_charges_e": {"In127": 1.19, "C132": -0.28}, "homo_lumo_gap_eV": {"r²SCAN+rVV10": 4.72, "HSE06-D3(BJ)": 5.37}}, {"state": "the adsorbed complex", "is": "a minimum off the path, the lowest that was found with the gas whole, which may lie at another site", "energy_eV": -1.4, "lengths_Å": {"In127–C132": 2.26, "In127–O118": 2.24, "H135–Zr105": 2.35}, "bonded_neighbours_Å": {"Zr105": "O84 2.03, O108 2.15, O110 2.17, O112 2.19, O85 2.21, O115 2.22, H135 2.35, C132 2.80", "O118": "H126 0.96, Zr98 2.12, In127 2.24", "In127": "C136 2.18, C128 2.18, C132 2.26, O118 2.24", "C132": "H134 1.09, H135 1.10, H133 1.10, In127 2.26, Zr105 2.80", "H135": "C132 1.10, Zr105 2.35"}, "bader_charges_e": {"Zr105": 2.66, "O118": -1.32, "In127": 1.38, "C132": -0.37, "H135": -0.1, "sum over the atoms from the gas": -0.01}, "gap_eV": {"r²SCAN+rVV10": 3.41, "HSE06-D3(BJ)": 4.33}, "dipole_e_Å": -0.22, "other_bonds_since_the_reactants": "Zr105–C132, Zr105–H135 and O118–In127 formed, and Zr105–O118 parted"}, {"state": "the path's start", "is": "a minimum", "energy_eV": -1.28, "lengths_Å": {"H121–C132": 3.24, "In127–O115": 4.43, "O115–H121": 0.97, "In127–C132": 2.19}, "other_bonds_since_the_reactants": "O120–In127 formed, and Zr104–O120 parted"}, {"state": "the saddle", "is": "a saddle", "energy_eV": -0.59, "lengths_Å": {"H121–C132": 1.39, "In127–O115": 3.16, "O115–H121": 1.25, "In127–C132": 2.41}, "angles_deg": {"O115–H121–C132": 166, "In127–C132–H121": 71, "H121–O115–In127": 41, "C132–In127–O115": 54}, "imaginary_wavenumber_per_cm": 1142, "bonded_neighbours_Å": {"O115": "H121 1.25, Zr92 2.08, Zr105 2.12", "H121": "O115 1.25, C132 1.39", "In127": "C136 2.15, C128 2.16, C132 2.41, O120 2.20", "C132": "H133 1.09, H134 1.10, H135 1.10, H121 1.39, In127 2.41"}, "bader_charges_e": {"O115": -1.29, "H121": 0.45, "In127": 1.39, "C132": -0.41}, "gap_eV": {"r²SCAN+rVV10": 4.02, "HSE06-D3(BJ)": 4.97}, "dipole_e_Å": 0.07, "other_bonds_since_the_reactants": "O120–In127 formed, and Zr104–O120 parted"}, {"state": "the path's end", "is": "a minimum", "energy_eV": -2.36, "lengths_Å": {"H121–C132": 1.09, "In127–O115": 2.16, "O115–H121": 2.71, "In127–C132": 4.31}, "bonded_neighbours_Å": {"O115": "Zr92 2.09, Zr105 2.13, In127 2.16", "H121": "C132 1.09", "In127": "C128 2.15, C136 2.16, O115 2.16, O120 2.25", "C132": "H133 1.09, H121 1.09, H134 1.09, H135 1.09"}, "bader_charges_e": {"O115": -1.3, "H121": -0.04, "In127": 1.44, "C132": 0.09}, "gap_eV": {"r²SCAN+rVV10": 4.16, "HSE06-D3(BJ)": 5.11}, "dipole_e_Å": 0.07, "other_bonds_since_the_reactants": "O120–In127 formed, and Zr104–O120 parted"}, {"state": "the surface after the step", "is": "a minimum", "lengths_Å": {"In127–O115": 2.16}, "bonded_neighbours_Å": {"O115": "Zr92 2.08, Zr105 2.13, In127 2.16", "In127": "C128 2.15, C136 2.16, O115 2.16, O120 2.25"}, "bader_charges_e": {"O115": -1.3, "In127": 1.44}, "gap_eV": {"r²SCAN+rVV10": 4.16, "HSE06-D3(BJ)": 5.11}, "band_edges_from_the_vacuum_eV": {"r²SCAN+rVV10": {"highest_filled": -6.17, "lowest_empty": -2.02}, "HSE06-D3(BJ)": {"highest_filled": -6.73, "lowest_empty": -1.62}}, "dipole_e_Å": 0.07, "other_bonds_since_the_reactants": "O120–In127 formed, and Zr104–O120 parted"}, {"state": "the leaving gas", "is": "a molecule of CH₄", "lengths_Å": {"H121–C132": 1.09}, "bonded_neighbours_Å": {"H121": "C132 1.09", "C132": "H135 1.09, H134 1.09, H121 1.09, H133 1.09"}, "bader_charges_e": {"H121": -0.05, "C132": 0.02}, "homo_lumo_gap_eV": {"r²SCAN+rVV10": 9.68, "HSE06-D3(BJ)": 10.15}}]}, "structures": {"about": "Positions in Å of the reacting groups and the atoms that hold them, with the vacuum along +z. The slab is periodic in its plane, so two bonded atoms may be printed a cell apart. The minima and saddles are r²SCAN+rVV10's.", "the path's start": "Zr92 2.17 9.17 14.08; Zr105 -0.69 11.00 14.78; O115 1.04 10.05 15.76; O120 1.91 5.13 16.41; H121 0.90 9.40 16.46; In127 1.21 6.37 18.22; C128 1.04 4.73 19.63; H129 2.02 4.32 19.89; H130 0.43 3.93 19.20; H131 0.56 5.05 20.56; C132 3.01 7.62 18.17; H133 3.01 8.34 17.35; H134 3.88 6.97 18.05; H135 3.15 8.18 19.10; C136 -0.70 7.16 17.46; H137 -0.61 7.99 16.75; H138 -1.27 6.33 17.01; H139 -1.32 7.54 18.28", "the saddle": "Zr92 2.14 9.23 14.11; Zr105 -0.62 10.97 14.80; O115 1.01 9.96 15.69; O120 2.33 6.68 16.30; H121 1.48 9.84 16.84; In127 1.32 7.75 17.94; C128 2.61 7.01 19.51; H129 3.65 7.20 19.25; H130 2.47 5.94 19.66; H131 2.40 7.51 20.46; C132 2.16 10.00 18.04; H133 3.21 9.70 18.08; H134 1.76 10.03 19.06; H135 2.16 11.05 17.72; C136 -0.77 7.50 17.49; H137 -1.13 8.30 16.84; H138 -0.90 6.51 17.04; H139 -1.37 7.51 18.40", "the path's end": "Zr92 2.15 9.23 14.09; Zr105 -0.61 10.96 14.80; O115 1.02 9.92 15.70; O120 2.24 6.81 16.26; H121 1.46 11.94 17.44; In127 1.13 8.47 17.30; C128 2.71 9.19 18.56; H129 3.43 9.70 17.92; H130 3.22 8.36 19.07; H131 2.35 9.89 19.31; C132 1.36 12.66 18.26; H133 2.35 12.89 18.65; H134 0.75 12.24 19.06; H135 0.90 13.57 17.89; C136 -0.82 7.56 17.50; H137 -1.60 8.24 17.15; H138 -0.87 6.59 16.98; H139 -1.00 7.33 18.56"}, "run_times": ["search for the step's paths with the learned potential PET-MAD and D3(BJ) (139 atoms): 5,372 s on 16 vCPUs (AMD EPYC).", "first guesses at the step's saddles with the learned potential PET-MAD and D3(BJ) (139 atoms): 465 s on 16 vCPUs (AMD EPYC).", "searches for saddles and their ends with a learned potential, and not DFT, 3 runs (139 atoms): 25 to 128 s each on one shared H100.", "turning groups about their bonds, with no energies: 3 s on 4 vCPUs (AMD EPYC).", "relaxations with a learned potential, and not DFT, 2 runs (134 to 139 atoms): 40 to 43 s each on one shared H100.", "checks of the proposed structures with the learned potential PET-MAD and D3(BJ), 2 runs (139 atoms): 86 to 469 s each on 8 vCPUs (AMD EPYC).", "r²SCAN+rVV10 relaxation in VASP, with the learned potential PET-MAD choosing the steps (126 atoms): 904 s on 16 vCPUs (Intel Xeon).", "r²SCAN+rVV10 single point in VASP, after a rough start in RPBE, 14 runs (126 to 139 atoms): 323 to 1,225 s each on 32 vCPUs (AMD EPYC, Intel Xeon).", "r²SCAN+rVV10 relaxation of a molecule in VASP, with the learned potential PET-MAD choosing the steps, 3 runs (5 to 13 atoms): 105 to 1,842 s each on 8 vCPUs (AMD EPYC).", "r²SCAN+rVV10 single point of a molecule in VASP, after a rough start in RPBE, 3 runs (5 to 13 atoms): 67 to 201 s each on 8 vCPUs (AMD EPYC).", "r²SCAN+rVV10 search for saddles and their ends in VASP, with the learned potential PET-MAD choosing the steps (139 atoms): 14,478 s on 32 vCPUs (AMD EPYC).", "r²SCAN+rVV10 relaxation in VASP, with the learned potential PET-MAD choosing the steps, 10 runs (126 to 139 atoms): 515 to 1,106 s each on 32 vCPUs (AMD EPYC, Intel Xeon).", "search for the lowest product with the learned potential PET-MAD and D3(BJ) (139 atoms): 985 s on 16 vCPUs (AMD EPYC).", "rev-vdW-DF2 single point of a molecule in VASP, after a rough start in RPBE, 2 runs (5 to 13 atoms): 45 to 94 s each on 8 vCPUs (AMD EPYC, Intel Xeon).", "RPBE single point of a molecule in VASP, after a rough start in RPBE, 2 runs (5 to 13 atoms): 35 to 39 s each on 8 vCPUs (AMD EPYC).", "HSE06-D3(BJ) single point of a molecule in VASP, after a rough start in RPBE, 2 runs (5 to 13 atoms): 54 to 58 s each on 8 vCPUs (AMD EPYC, Intel Xeon).", "rev-vdW-DF2 single point in VASP, after a rough start in RPBE, 5 runs (126 to 139 atoms): 447 to 1,588 s each on 16 vCPUs (AMD EPYC, Intel Xeon).", "RPBE single point in VASP, after a rough start in RPBE, 5 runs (126 to 139 atoms): 338 to 1,596 s each on 16 vCPUs (AMD EPYC, Intel Xeon).", "HSE06-D3(BJ) single point in VASP, after a rough start in RPBE, 5 runs (126 to 139 atoms): 1,110 to 1,700 s each on 32 vCPUs (AMD EPYC, Intel Xeon).", "r²SCAN+rVV10 force constants by finite differences in VASP, 5 runs (126 to 139 atoms): 5,378 to 13,802 s each on 32 vCPUs (AMD EPYC).", "r²SCAN+rVV10 force constants by finite differences in VASP, 2 runs (5 to 13 atoms): 1,095 to 3,836 s each on 8 vCPUs (AMD EPYC, Intel Xeon)."]}